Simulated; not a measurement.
{"formula": "(VO)2P2O7", "space_group": "Pbcn", "property": "effective masses", "method": {"name": "r²SCAN+U without spin–orbit coupling or phonons, as the bare bands' conductivity masses, averaged over each edge's carriers at 300 K", "program": "The DFT code and BoltzTraP2 26.3.1"}, "notes": ["A carrier's mass is the harmonic mean over directions.", "The distance to the next band is the least at one k-point, among the states within 0.1 eV of the edge.", "The moments are held in their order, which a real crystal may have lost at 300 K. Another order, even of nearly the same energy, can halve or double a heavy mass.", "Values are capped at 50 mₑ. A heavier mass is only rough, and the interpolation's noise can make it far too light.", "These masses can depend strongly on the U, and with the same U two codes differed by a quarter in one of our tests. Real carriers in such a crystal may hop as small polarons, which are left out.", "Coordinates of k are in the reciprocal axes of the conventional cell.", "The remaining notes are on the crystal's structure and ground state.", "The measured crystal that matches it was made under high pressure, and may be only metastable at normal pressure.", "r²SCAN+U can choose the wrong magnetic order, or give one to a crystal that really has none.", "A U can give moments to a compound with one d electron that really has none, as it does the metal SrVO₃, and VO₂, whose ions really pair."], "caution": "Some of these results are doubtful; see the notes after them.", "values": {"electron_mass_mₑ": 2.9, "electron_masses_by_direction_mₑ": {"along c": 1.0, "along a": "over 50", "along b": "over 50"}, "electron_density_of_states_mass_mₑ": 9.0, "effective_density_of_conduction_states_at_300_K_per_cm3": 6.7e+20, "conduction_bottom_at": "Γ", "distance_to_the_next_conduction_band_of_its_spin_eV": 0.0, "hole_mass_mₑ": 26, "hole_masses_by_direction_mₑ": {"along a": 11, "along b": 46, "along c": "over 50"}, "hole_density_of_states_mass_mₑ": 31, "effective_density_of_valence_states_at_300_K_per_cm3": 4.3e+21, "valence_top_at": "near k = (0.36, 0.22, 0.46)", "distance_to_the_next_valence_band_of_its_spin_eV": 0.0}, "structure": {"cell": {"a": 8.396, "b": 9.525, "c": 7.448}, "sites": [["V", "8d", 0.1905, 0.0036, 0.0352], ["P", "8d", -0.0023, 0.2993, 0.543], ["O", "4c", 0, 0.6625, 0.25], ["O", "8d", 0.0001, 0.1368, 0.5282], ["O", "8d", 0.1554, 0.3524, 0.0358], ["O", "8d", 0.1446, 0.3641, 0.4626], ["O", "8d", 0.1808, 0.0316, 0.2489]], "relaxed_in": "r²SCAN+U (U = 1 eV on V)", "starting_structure": "a measured one from the Crystallography Open Database"}, "ground_state": {"method": "r²SCAN+U", "program": "dft", "energy_above_hull_meV_per_atom": 7, "magnetic_order": "antiferromagnetic"}, "notes_on_the_results": {"notes": ["Electrons, whose edge lies at Γ: 1.01 mₑ along c, 73 along a and 77 along b, with a harmonic mean of 2.95. Their density-of-states mass, with all bands and valleys, is 8.97 mₑ. At the edge's own wavevector, the next band of its spin lies 0.04 eV higher. Among the states within 0.1 eV of the edge, that vertical distance falls to zero.", "The valence band comes within 0.02 eV of its top at Γ too.", "Holes, whose edge lies at a point near k = (0.36, 0.22, 0.46): 11.0 mₑ along a, 46.2 along b and 350 along c, with a harmonic mean of 26.0. Their band comes within 0.02 eV of that edge at Γ, where the gap counts as direct. Their density-of-states mass, with all bands and valleys, is 30.9 mₑ. At the edge's own wavevector, the next band of its spin lies 0.02 eV lower. Among the states within 0.1 eV of the edge, that vertical distance falls to zero.", "The gap of these bands, 2.01 eV, is well under HSE06's, 3.60, but HSE06 can overstate the gaps of such compounds, so either may be the nearer."], "on_the_method": {"known_error": "We have no test on magnets or on bands as narrow as its holes', whose masses depend strongly on the functional and the U, and whose real carriers often hop as small polarons."}}, "run_times": {"this_property": ["r²SCAN+U single point with band energies, 6 runs (52 atoms, 72 k-points, spin-polarised): from 59 s (bands at 2 k-points) to 7.0 min (bands at 320 k-points) on 16 vCPUs (AMD EPYC), summing to 26 min.", "BoltzTraP2, band interpolation and Boltzmann transport (52 atoms, 16 bands, 393 irreducible k-points): 7 s on 4 vCPUs (AMD EPYC).", "Together these used 6.9 vCPU-hours."]}}